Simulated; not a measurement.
{"material": "amorphous Ti₀.₉Sc₀.₁O₁.₉₅ on GaN", "family": "amorphous insulators on GaN and silicon carbide", "design": {"channel": "GaN", "host": "Ti", "guest": "Sc", "share": 0.1, "nitrogen": 0}, "what": "one cell of amorphous Ti₀.₉Sc₀.₁O₁.₉₅", "formula": "Sc4Ti32O70", "method": "Quenched from the melt with the learned potential PET-MAD, which also gave the vibrations, and relaxed with its cell in r²SCAN (our DFT code). The gap with vibrations is from one snapshot, so its difference from the gap at rest is noisy. A gap is at Γ. It passes over one filled level for every 20 anions, and up to as many empty ones that are spread over fewer than ten atoms. Our DFT code is version 0.2.0, and VASP is version 6.6.1, in our patched build r10. PET-MAD gives forces in two ways, as the gradient of its energy and by a quicker direct prediction, which needn't agree with it. This cell was quenched with the gradient, and the glasses in the method's own check against measurements with the direct forces. The optical permittivity is from r²SCAN in VASP.", "check_against_measurements": {"summary": "Barriers for holes were compared with 18 photoemission values from three groups, mostly of simple oxides on GaN. A change of insulator within one group's values was 0.63 eV off, against 1.03 eV for predicting no change, but among the metal oxides alone it was hardly better than predicting no change. Barriers for electrons failed the same check (1.6 eV off, no better than no change), and oxynitrides, the interface's own dipole and the other properties are unchecked.", "properties": {"barrier for holes": {"bar": "missed, with an error in a change of 0.63 eV, where 0.5 was allowed and predicting no change gives 1.03", "least_change_taken_as_resolved": "0.65 eV"}}, "failed": {"barrier for electrons": "an error in a change of 1.63 eV, against a bar of 0.50 and 1.60 for predicting no change"}}, "known_limit": "Against 12 measured cases on GaN and SiC, ten of this method's conduction edges were within about 0.8 eV, as often high as low. MgO's was about 3 eV too low, and that of an oxide of Al and Ti 1.5 eV too high. So a change in the barrier for electrons between insulators was no better than predicting none.", "caveats": ["By our own rule, a cell is partly crystallised if its cations' strongest Bragg peak is over half a perfect crystal's. Glassy ones have 0.15 to 0.4 of it, and some lie between.", "The hybrid's gaps of these glasses can miss those of real films by about 2 eV either way. Silica's is 9.9 eV against a measured 8.9 (Afanas'ev and Stesmans, 2000), and MgO's barriers on GaN are 2.3 eV for holes and 0.1 for electrons, against a measured 1.2 and 2.8 (Supardan and colleagues, 2019)."], "quench_ps": 14.4, "partly_crystallised": false, "density_g_cm3": 3.262, "optical_permittivity_zz": 4.425, "gap_ev": {"r2scan": 3.345, "hse06": 4.538, "dielectric_dependent_pbe0": 5.072, "dielectric_dependent_pbe0_with_vibrations": 4.776}, "cations": {"Sc": {"anions_around": 5.5, "median_bond_angstrom": 2.075}, "Ti": {"anions_around": 5.219, "median_bond_angstrom": 1.911}}, "largest_force_left_ev_angstrom": 0.04, "structure_from_learned_potential": {"lattice_angstrom": [[11.239, 0.0, 0.0], [0.0, 11.239, 0.0], [0.0, 0.0, 11.239]], "sites_fractional": [["O", 0.9495, 0.8589, 0.3465], ["Sc", 0.7264, 0.9373, 0.8611], ["Ti", 0.9531, 0.0331, 0.3268], ["Ti", 0.9705, 0.8061, 0.6844], ["Ti", 0.8847, 0.0911, 0.6554], ["Ti", 0.6491, 0.4743, 0.7158], ["O", 0.635, 0.845, 0.7307], ["O", 0.5005, 0.1851, 0.1396], ["O", 0.36, 0.6903, 0.5298], ["O", 0.4124, 0.9619, 0.6643], ["O", 0.3132, 0.2391, 0.0469], ["O", 0.3264, 0.4486, 0.7628], ["O", 0.6413, 0.8781, 0.5056], ["Ti", 0.2471, 0.9596, 0.2857], ["O", 0.1874, 0.6024, 0.8521], ["Ti", 0.8562, 0.377, 0.5297], ["Sc", 0.7455, 0.6378, 0.5273], ["Ti", 0.37, 0.3578, 0.6361], ["Sc", 0.733, 0.4424, 0.0622], ["Ti", 0.4287, 0.2349, 0.2837], ["O", 0.9722, 0.9693, 0.1469], ["O", 0.8767, 0.9283, 0.734], ["O", 0.3407, 0.3708, 0.2474], ["O", 0.8798, 0.0187, 0.4925], ["O", 0.383, 0.9259, 0.1611], ["Ti", 0.7857, 0.8772, 0.4348], ["Ti", 0.1893, 0.6378, 0.2365], ["O", 0.7241, 0.3147, 0.4753], ["O", 0.0385, 0.0958, 0.6903], ["Ti", 0.5961, 0.7014, 0.8197], ["O", 0.1624, 0.8107, 0.2276], ["O", 0.9986, 0.6398, 0.2562], ["O", 0.5113, 0.233, 0.4182], ["O", 0.571, 0.7757, 0.175], ["O", 0.3889, 0.0228, 0.9393], ["Ti", 0.4106, 0.1023, 0.7938], ["O", 0.7515, 0.7505, 0.8965], ["Ti", 0.6632, 0.2021, 0.8453], ["Ti", 0.0689, 0.0236, 0.0202], ["O", 0.6232, 0.6317, 0.6615], ["O", 0.107, 0.0399, 0.3419], ["O", 0.0116, 0.3655, 0.4243], ["O", 0.4522, 0.6317, 0.056], ["Ti", 0.4839, 0.314, 0.0226], ["Ti", 0.3706, 0.5834, 0.4167], ["O", 0.1018, 0.3185, 0.1711], ["O", 0.1233, 0.8307, 0.6444], ["O", 0.0888, 0.5318, 0.61], ["O", 0.0402, 0.726, 0.0412], ["Ti", 0.2456, 0.3757, 0.1174], ["O", 0.4383, 0.2078, 0.6464], ["O", 0.7589, 0.7224, 0.3614], ["O", 0.7132, 0.9618, 0.039], ["O", 0.7535, 0.9567, 0.2922], ["O", 0.2963, 0.9096, 0.4213], ["O", 0.3495, 0.6587, 0.2646], ["O", 0.5369, 0.8242, 0.9349], ["Ti", 0.3614, 0.0774, 0.085], ["O", 0.325, 0.4328, 0.4911], ["Ti", 0.8831, 0.6854, 0.9643], ["Ti", 0.8396, 0.5961, 0.2775], ["O", 0.7991, 0.1153, 0.8136], ["O", 0.5263, 0.5606, 0.3589], ["O", 0.6584, 0.0997, 0.5886], ["Ti", 0.1473, 0.437, 0.4972], ["O", 0.0794, 0.3647, 0.8311], ["O", 0.9825, 0.7152, 0.8224], ["O", 0.5549, 0.4328, 0.1237], ["O", 0.4387, 0.6519, 0.8152], ["O", 0.5839, 0.0514, 0.7998], ["O", 0.3656, 0.4337, 0.9903], ["Ti", 0.16, 0.4704, 0.7498], ["Ti", 0.7113, 0.8663, 0.1611], ["Ti", 0.1348, 0.7556, 0.9182], ["O", 0.7026, 0.5828, 0.1777], ["O", 0.2893, 0.7541, 0.9807], ["O", 0.4852, 0.2363, 0.8742], ["O", 0.1072, 0.915, 0.9069], ["O", 0.6736, 0.3026, 0.7237], ["O", 0.8613, 0.4252, 0.1982], ["O", 0.7979, 0.4903, 0.6385], ["O", 0.896, 0.253, 0.6228], ["O", 0.0431, 0.1547, 0.934], ["O", 0.638, 0.5322, 0.8647], ["Ti", 0.3452, 0.5878, 0.9251], ["Ti", 0.4424, 0.8017, 0.0566], ["Sc", 0.2899, 0.8442, 0.582], ["Ti", 0.9946, 0.8059, 0.2032], ["O", 0.198, 0.0428, 0.1084], ["O", 0.8669, 0.7592, 0.5647], ["O", 0.1887, 0.5559, 0.3793], ["O", 0.9068, 0.1824, 0.275], ["O", 0.526, 0.4155, 0.6111], ["O", 0.6692, 0.2907, 0.9838], ["Ti", 0.9714, 0.3256, 0.2619], ["Ti", 0.5756, 0.9604, 0.6358], ["O", 0.1895, 0.3315, 0.6263], ["O", 0.8598, 0.5359, 0.9763], ["Ti", 0.5959, 0.2466, 0.5565], ["O", 0.1993, 0.5389, 0.1118], ["Ti", 0.1063, 0.2033, 0.7926], ["Ti", 0.5405, 0.5924, 0.199], ["O", 0.2574, 0.1554, 0.7939], ["O", 0.835, 0.52, 0.4177], ["O", 0.3298, 0.1135, 0.2814], ["O", 0.8398, 0.7609, 0.128]]}, "structure_after_r2scan": {"lattice_angstrom": [[11.355, -0.133, 0.192], [-0.133, 11.397, -0.283], [0.192, -0.283, 11.149]], "sites_fractional": [["O", 0.9492, 0.8591, 0.3485], ["Sc", 0.7288, 0.943, 0.8577], ["Ti", 0.9531, 0.0315, 0.3314], ["Ti", 0.9757, 0.8118, 0.6918], ["Ti", 0.8919, 0.0935, 0.6552], ["Ti", 0.6476, 0.4752, 0.7146], ["O", 0.6285, 0.8466, 0.7374], ["O", 0.4983, 0.191, 0.1368], ["O", 0.3587, 0.7043, 0.5301], ["O", 0.4115, 0.9687, 0.663], ["O", 0.3145, 0.2386, 0.0515], ["O", 0.3246, 0.4432, 0.7638], ["O", 0.6459, 0.8721, 0.5118], ["Ti", 0.2444, 0.9645, 0.2848], ["O", 0.1874, 0.5931, 0.8535], ["Ti", 0.8574, 0.3711, 0.5302], ["Sc", 0.7661, 0.6333, 0.5398], ["Ti", 0.3706, 0.3636, 0.6262], ["Sc", 0.7421, 0.4352, 0.0632], ["Ti", 0.4221, 0.2424, 0.2827], ["O", 0.9745, 0.9634, 0.1509], ["O", 0.8843, 0.9333, 0.7454], ["O", 0.3393, 0.3763, 0.2494], ["O", 0.8762, 0.0162, 0.4969], ["O", 0.3811, 0.9309, 0.1584], ["Ti", 0.7874, 0.8681, 0.4352], ["Ti", 0.1842, 0.6429, 0.2402], ["O", 0.7275, 0.3085, 0.4719], ["O", 0.0438, 0.1024, 0.6911], ["Ti", 0.5958, 0.7036, 0.8213], ["O", 0.156, 0.8144, 0.2247], ["O", 0.9942, 0.6416, 0.2544], ["O", 0.5034, 0.2505, 0.4157], ["O", 0.5752, 0.7722, 0.1755], ["O", 0.3875, 0.0307, 0.9315], ["Ti", 0.4079, 0.1097, 0.7872], ["O", 0.7495, 0.7523, 0.8925], ["Ti", 0.6617, 0.2069, 0.8353], ["Ti", 0.0728, 0.0145, 0.0253], ["O", 0.6314, 0.6303, 0.6625], ["O", 0.1045, 0.0422, 0.3455], ["O", 0.0145, 0.3638, 0.4215], ["O", 0.4491, 0.6259, 0.0611], ["Ti", 0.4812, 0.3156, 0.0219], ["Ti", 0.3623, 0.5972, 0.4116], ["O", 0.1026, 0.3157, 0.1703], ["O", 0.1258, 0.838, 0.6447], ["O", 0.0897, 0.5256, 0.617], ["O", 0.0365, 0.7172, 0.0383], ["Ti", 0.2469, 0.3778, 0.1206], ["O", 0.4322, 0.2153, 0.6447], ["O", 0.7665, 0.7091, 0.3735], ["O", 0.7195, 0.9651, 0.0372], ["O", 0.7541, 0.9436, 0.2949], ["O", 0.2916, 0.9169, 0.4182], ["O", 0.3366, 0.6806, 0.2703], ["O", 0.5299, 0.8212, 0.9456], ["Ti", 0.3616, 0.0792, 0.0819], ["O", 0.3254, 0.4507, 0.4896], ["Ti", 0.8782, 0.6861, 0.9579], ["Ti", 0.8437, 0.5832, 0.2825], ["O", 0.7968, 0.1214, 0.8005], ["O", 0.5136, 0.5678, 0.3452], ["O", 0.6345, 0.0987, 0.5747], ["Ti", 0.1506, 0.4386, 0.4944], ["O", 0.0797, 0.3544, 0.8337], ["O", 0.9854, 0.7141, 0.8203], ["O", 0.56, 0.4359, 0.1138], ["O", 0.4392, 0.6457, 0.8186], ["O", 0.5846, 0.0546, 0.7966], ["O", 0.3646, 0.4287, 0.9906], ["Ti", 0.1598, 0.4586, 0.7485], ["Ti", 0.7129, 0.8668, 0.1533], ["Ti", 0.1383, 0.7455, 0.9195], ["O", 0.7124, 0.5785, 0.1801], ["O", 0.2875, 0.7439, 0.9883], ["O", 0.4877, 0.2407, 0.8704], ["O", 0.1156, 0.9047, 0.9103], ["O", 0.6693, 0.3042, 0.7145], ["O", 0.8652, 0.4174, 0.1963], ["O", 0.8028, 0.4867, 0.6438], ["O", 0.8977, 0.2482, 0.6145], ["O", 0.0372, 0.1432, 0.9484], ["O", 0.6313, 0.5361, 0.863], ["Ti", 0.3445, 0.5811, 0.927], ["Ti", 0.4384, 0.7942, 0.0692], ["Sc", 0.2878, 0.856, 0.5787], ["Ti", 0.9923, 0.8033, 0.2005], ["O", 0.1997, 0.0429, 0.1103], ["O", 0.8757, 0.7645, 0.5712], ["O", 0.1841, 0.5604, 0.3797], ["O", 0.9097, 0.1758, 0.2775], ["O", 0.5272, 0.4178, 0.608], ["O", 0.6751, 0.2887, 0.9778], ["Ti", 0.971, 0.3193, 0.2611], ["Ti", 0.5739, 0.9592, 0.6385], ["O", 0.1946, 0.3344, 0.614], ["O", 0.8526, 0.5378, 0.9673], ["Ti", 0.592, 0.2472, 0.5512], ["O", 0.202, 0.5376, 0.1158], ["Ti", 0.1049, 0.1945, 0.8108], ["Ti", 0.5499, 0.5944, 0.1912], ["O", 0.2564, 0.1555, 0.7991], ["O", 0.8436, 0.5116, 0.4221], ["O", 0.3258, 0.1192, 0.2844], ["O", 0.8384, 0.7646, 0.1206]]}, "run_times": ["r²SCAN and HSE06 on the channel's crystal in our DFT code (4 atoms): 11 s on 16 vCPUs (Intel Xeon).", "melt and quench of the insulator on the channel with PET-MAD, 10 runs (289 atoms): 731 to 1,846 s each on 16 vCPUs (AMD EPYC, Intel Xeon).", "r²SCAN relaxation of the stack in our DFT code, 10 runs (379 atoms): 341 to 1,014 s each on 16 vCPUs (AMD EPYC, Intel Xeon).", "melt, quench and vibrations of the glass with PET-MAD, on its energy's gradient, 6 runs (106 atoms): 3,785 to 3,989 s each on 4 vCPUs (AMD EPYC).", "r²SCAN relaxation of the glass in our DFT code, 6 runs (106 atoms): 157 to 917 s each on 16 vCPUs (AMD EPYC, Intel Xeon).", "levels of the glass in our DFT code, once with HSE06 and twice with dielectric-dependent PBE0, 6 runs (106 atoms): 268 to 999 s each on 16 vCPUs (AMD EPYC, Intel Xeon)."]}